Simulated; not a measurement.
{"formula": "MnTe2O5", "space_group": "Pbcn", "property": "effective masses", "method": {"name": "r²SCAN+U without spin–orbit coupling or phonons, as the bare bands' conductivity masses, averaged over each edge's carriers at 300 K", "program": "The DFT code and BoltzTraP2 26.3.1", "known_error": "We have no test on magnets, whose masses depend strongly on the functional and the U."}, "notes": ["A carrier's mass is the harmonic mean over directions.", "The distance to the next band is the least at one k-point, among the states within 0.1 eV of the edge.", "Spin–orbit coupling on its heavy atoms can change the masses markedly.", "The moments are held in their order, which a real crystal may have lost at 300 K. Another order, even of nearly the same energy, can halve or double a heavy mass.", "Values are capped at 50 mₑ. A heavier mass is only rough, and the interpolation's noise can make it far too light.", "These masses can depend strongly on the U, and with the same U two codes differed by a quarter in one of our tests. Real carriers in such a crystal may hop as small polarons, which are left out.", "Coordinates of k are in the reciprocal axes of the conventional cell.", "The remaining notes are on the crystal's structure and ground state.", "A real form can lie above another if it is made at high pressure or temperature. DFT can also misrank two forms, as r²SCAN puts rutile above anatase, and hcp Co above bcc.", "In our tests on oxides of divalent Mn or Ni, the gap in r²SCAN with a U was mostly too narrow, by up to 1.8 eV.", "r²SCAN+U can choose the wrong magnetic order, or give one to a crystal that really has none."], "structure": {"cell": {"a": 7.362, "b": 10.95, "c": 6.164}, "sites": [["Mn", "4c", 0, 0.0572, 0.25], ["Te", "8d", 0.1316, 0.3445, 0.0163], ["O", "4c", 0, 0.4347, 0.25], ["O", "8d", 0.1554, 0.0656, 0.5488], ["O", "8d", 0.1935, 0.2101, 0.1876]], "relaxed_in": "r²SCAN+U (U = 1.7 eV on Mn)", "starting_structure": "a measured one from the Crystallography Open Database"}, "values": {"electron_mass_mₑ": 1.1, "electron_masses_by_direction_mₑ": {"along c": 0.68, "along b": 1.1, "along a": 2.3}, "electron_density_of_states_mass_mₑ": 1.2, "effective_density_of_conduction_states_at_300_K_per_cm3": 3.2e+19, "conduction_bottom_at": "Γ", "distance_to_the_next_conduction_band_of_its_spin_eV": 0.4, "hole_mass_mₑ": 2.9, "hole_masses_by_direction_mₑ": {"along a": 1.8, "along c": 2.1, "along b": "over 50"}, "hole_density_of_states_mass_mₑ": 5.8, "effective_density_of_valence_states_at_300_K_per_cm3": 3.5e+20, "valence_top_at": "zone-boundary point k = (0.5, 0, 0)", "distance_to_the_next_valence_band_of_its_spin_eV": 0.17}, "ground_state": {"method": "r²SCAN+U", "program": "dft", "energy_above_hull_meV_per_atom": 13, "magnetic_order": "antiferromagnetic"}, "notes_on_the_results": {"notes": ["Holes, whose edge lies at the zone-boundary point k = (0.5, 0, 0): 1.84 mₑ along a, 2.15 along c and 87 along b, with a harmonic mean of 2.94. Their density-of-states mass, with all bands and valleys, is 5.81 mₑ. At the edge's own wavevector, the next band of its spin lies 0.42 eV lower. Among the states within 0.1 eV of the edge, that vertical distance falls to about 0.17 eV.", "The remaining notes are on the crystal's structure and ground state.", "Another structure of this formula, a measured one (COD 9009835) in space group P4_2/nbc, lies 10 meV per atom below the crystal."]}, "run_times": {"this_property": ["r²SCAN+U single point with band energies, 5 runs (32 atoms, 90 k-points, spin-polarised): from 46 s (bands at 42 k-points) to 2.1 min (bands at 286 k-points) on 16 vCPUs (AMD EPYC), summing to 9.1 min.", "BoltzTraP2, band interpolation and Boltzmann transport (32 atoms, 12 bands, 549 irreducible k-points): 5 s on 4 vCPUs (AMD EPYC).", "Together these used 2.4 vCPU-hours."]}}